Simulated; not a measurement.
{"formula": "U3O8(OH)2", "space_group": "P-1", "property": "effective masses", "method": {"name": "r²SCAN without spin–orbit coupling or phonons, as the bare bands' conductivity masses, averaged over each edge's carriers at 300 K", "program": "The DFT code and BoltzTraP2 26.3.1"}, "notes": ["A carrier's mass is the harmonic mean over directions.", "The distance to the next band is the least at one k-point, among the states within 0.1 eV of the edge.", "A density-of-states mass gives the effective density of states at 300 K, and can lie under the conductivity mass where a band isn't parabolic.", "Values are capped at 50 mₑ. A heavier mass is only rough, and the interpolation's noise can make it far too light.", "In reality an actinide's 5f bands are much changed by spin–orbit coupling and by correlation, which are left out, so the figures for any edge that is made of them are only a rough guide.", "Coordinates of k are in the reciprocal axes of the conventional cell.", "The remaining notes are on the crystal's structure and ground state.", "Where empty 5f levels set the gap, that in r²SCAN can be far narrower than a hybrid functional's, and we haven't tested it against measurement.", "With spin–orbit coupling a gap in r²SCAN is usually too narrow, so it needn't be nearer the real one than the gap without."], "caution": "Some of these results are doubtful; see the notes after them.", "structure": {"cell": {"a": 5.53, "b": 5.856, "c": 7.463, "alpha": 74.6, "beta": 72.29, "gamma": 73.58}, "sites": [["U", "1a", 0, 0, 0], ["U", "2i", 0.4487, 0.5616, 0.249], ["O", "2i", 0.0994, 0.9324, 0.2277], ["O", "2i", 0.2124, 0.3776, 0.3385], ["O", "2i", 0.3033, 0.6879, 0.9585], ["O", "2i", 0.3048, 0.6795, 0.5474], ["O", "2i", 0.3084, 0.2427, 0.851], ["H", "2i", 0.116, 0.7024, 0.5918]], "relaxed_in": "r²SCAN", "starting_structure": "a calculated one from the Materials Project"}, "values": {"electron_mass_mₑ": 23, "electron_masses_by_direction_mₑ": {"at 7° from [1−11]": 11, "at 12° from [1−1−1]": 34, "at 24° from [11−1]": "over 50"}, "electron_density_of_states_mass_mₑ": 17, "effective_density_of_conduction_states_at_300_K_per_cm3": 1.8e+21, "conduction_bottom_at": "zone-boundary point k = (0.5, 0.5, 0)", "distance_to_the_next_conduction_band_eV": 0.0, "hole_mass_mₑ": 4.7, "hole_masses_by_direction_mₑ": {"at 18° from [1−10]": 3.4, "at 16° from [11−1]": 4.5, "at 20° from c": 8.2}, "hole_density_of_states_mass_mₑ": 4.5, "effective_density_of_valence_states_at_300_K_per_cm3": 2.4e+20, "valence_top_at": "zone-boundary point k = (0.5, 0.5, 0)", "distance_to_the_next_valence_band_eV": 0.09}, "ground_state": {"method": "r²SCAN", "program": "dft", "energy_above_hull_meV_per_atom": 0, "magnetic_order": "none"}, "notes_on_the_results": {"notes": ["Electrons, whose edge lies at the zone-boundary point k = (0.5, 0.5, 0): 11.4 mₑ at 7° from [1−11], 34.3 at 12° from [1−1−1] and 92 at 24° from [11−1], with a harmonic mean of 23.5. Their density-of-states mass, with all bands and valleys, is 17.3 mₑ. At the edge's own wavevector, the next band lies 0.06 eV higher. Among the states within 0.1 eV of the edge, that vertical distance falls to zero.", "HSE06 puts the conduction bottom at zone-boundary point k = (0, 0.5, 0), so the electrons' masses may differ from these.", "With spin–orbit coupling the valence top is at Γ, so the holes' masses may differ from these.", "The remaining notes are on the crystal's structure and ground state.", "Only estimates put some other structures of this formula higher, so one may still be lower. They rest on stored DFT results in the DFT code's r²SCAN+rVV10, shifted by a fit to the scale of the DFT code's r²SCAN. Only the shift depends on structures that a learned potential relaxed."], "on_the_method": {"known_error": "We have no test on bands as narrow as its electrons' and holes', whose masses depend strongly on the functional, and whose real carriers often hop as small polarons."}}, "run_times": {"this_property": ["r²SCAN single point with band energies, 4 runs (15 atoms, 48 k-points): from 19 s (bands at 136 k-points) to 30 s (bands at 320 k-points) on 16 vCPUs (AMD EPYC), summing to 94 s.", "BoltzTraP2, band interpolation and Boltzmann transport (15 atoms, 11 bands, 403 irreducible k-points): 6 s on 4 vCPUs (Intel Xeon).", "Together these used 25 vCPU-minutes."]}}